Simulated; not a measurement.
{"formula": "K2LiGaF6", "space_group": "Fm-3m", "property": "point defect", "of": {"defect": "interstitial Ga"}, "method": {"name": "HSE06 supercell at one k-point, with the atoms held where r²SCAN left them after a search in PBEsol, and corrected for its size", "program": "VASP 6.6.1, with our DFT code for the band gap and the permittivities, and pydefect 0.10.1 for the correction"}, "notes": ["The remaining notes are on the crystal's structure and ground state.", "The gap of a halide in r²SCAN is typically 25 to 35% too narrow, by our tests."], "caution": "Some of these results are doubtful; see the notes after them.", "values": {"host_band_gap_eV": 9.03, "stable_charges": [3, 1, 0, -1], "transition_levels": [{"charges": "+3/+1", "above_valence_band_eV": 5.71, "below_conduction_band_eV": 3.32}, {"charges": "+1/0", "above_valence_band_eV": 6.8, "below_conduction_band_eV": 2.23}, {"charges": "0/-1", "above_valence_band_eV": 6.99, "below_conduction_band_eV": 2.04}]}, "structure": {"cell": {"a": 7.926}, "sites": [["K", "8c", 0.25, 0.25, 0.25], ["Li", "4a", 0, 0, 0], ["Ga", "4b", 0.5, 0.5, 0.5], ["F", "24e", 0.2604, 0, 0]], "relaxed_in": "r²SCAN", "starting_structure": "a calculated one from the Materials Project"}, "ground_state": {"method": "r²SCAN", "program": "our DFT code", "energy_above_hull_meV_per_atom": 0, "magnetic_order": "none"}, "notes_on_the_results": {"notes": ["Charges from +3 to −1 were calculated, in a supercell of 60 atoms whose images lie 9.7 Å apart. There, at one mean-value k-point, away from Γ, VASP relaxed 15 defect structures with PBEsol, and then, with r²SCAN, the best at each charge that the defect held. A relaxation stops, often at its first step in the second functional, once it is predicted to gain under 4 meV more in the first or 8 meV in the second, and that gain is counted. One that runs out of steps may have up to 50 meV left. The size correction (after Kumagai and Oba) uses a static permittivity of 7.3.", "VASP then ran HSE06 on five of the defect's structures and on the perfect cell, with the atoms held. Those are the states that were stable in r²SCAN or might become so, and the hybrid hasn't tested any other charge. The valence-band top is the perfect cell's highest level, moved by r²SCAN's step from its k-point to the true top, and the gap of 9.0 eV is HSE06's by our DFT code.", "As the Fermi level rises through the gap, the defect's charge goes from +3 to +1, then 0, then −1. (+3/+1) lies 5.71 eV above the valence-band top and 3.32 eV below the conduction-band bottom. It takes more than one electron at once (negative U), and there the charge +2 lies 0.16 eV higher. (+1/0) lies 6.80 eV above the valence-band top and 2.23 eV below the conduction-band bottom. (0/−1) lies 6.99 eV above the valence-band top and 2.04 eV below the conduction-band bottom.", "Counting from the valence-band top, the study from r²SCAN's energies, in the same gap, has (+3/+1) at 5.67 eV; (+1/0) at 6.70 eV; (0/−1) at 7.01 eV.", "At a charge of +3, it has 6 F at 1.86 to 1.93 Å, and one Li atom has moved 2.9 Å away from it. At a charge of +1, it has 3 F at 2.05 to 2.49 Å, and one K atom has moved 0.9 Å away from it. At a charge of 0, with one unpaired electron and 69% of the atoms' spin on one Ga and one K, it has 3 F at 1.96 to 2.04 Å and 1 Ga at 2.22 Å, and one K atom has moved 0.7 Å away from it. At a charge of −1, it has 3 F at 2.12 to 2.28 Å and 1 Ga at 2.33 Å, and one K atom has moved 0.9 Å away from it.", "At a charge of 0, HSE06 leaves a force of 0.8 eV/Å, net of any in the perfect cell, on an atom, so that state might gain up to some tenths of an eV by relaxing.", "Each charge's spin was chosen at a k-point that splits degenerate levels, and in PBEsol unless another came close there, so a higher one may be the true one. Only its likeliest places were calculated, so a lower one may have been missed. At a charge of +3 it has pushed one Li so far that it may have taken that atom's site, and left that atom as the interstitial. The two may then cost less apart. Only the nearest neighbours are listed, so longer bonds may be left out.", "The charge 0 is stable by only 0.10 eV, which is within this method's error, so it may not be stable at all. HSE06 often makes so wide a gap too narrow, by a few tenths of an eV or, in the widest, by over 2 eV, so levels may lie further from one edge or both than is given, and one just inside the true gap may be missed."], "on_the_method": {"known_error": "This sort of defect wasn't checked systematically, but donors' levels deeper than 0.1 eV were 0.3 eV from measured ones on average, and anion vacancies' 0.5 eV."}}, "run_times": {"this_property": ["Our DFT code, r²SCAN single point (10 atoms, 4×4×4 k-mesh): 4 s on 4 vCPUs (Intel Xeon 6975P-C).", "Our DFT code, HSE06 single point (10 atoms, 4×4×4 k-mesh): 14 s on 16 vCPUs (Intel Xeon).", "Our DFT code, r²SCAN single point with band energies (10 atoms, 5×5×5 k-mesh, bands at 4 k-points): 8 s on 4 vCPUs (Intel Xeon).", "Our DFT code, r²SCAN DFPT Γ-point phonons, permittivity and Born charges with their ground state (10 atoms, 4×4×4 k-mesh, further k-points of its own for the field's response): 56 s on 4 vCPUs (Intel Xeon).", "pydefect, finite-size charge corrections, 20 runs: 2 to 4 s each on 4 vCPUs, summing to 48 s.", "Its runs, timed or not, include those on the perfect crystal, and the semilocal search for the defect's structures."]}}